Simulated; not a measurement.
{"title": "A matched pair for the selective deposition of Ru: RuCp₂, with BuSH as the inhibitor, on Ru(0001) and on SiO₂", "precursor": "RuCp₂ [bis(cyclopentadienyl)ruthenium]", "inhibitor": "BuSH [butanethiol]", "co-reactant": "H₂ [hydrogen]", "series": ["Selective deposition: each precursor, after BuSH [butanethiol], on two surfaces. The first is bare Ru(0001), and the second is amorphous SiO₂ with 4.1 OH per nm²", "Selective deposition: RuCp₂ [bis(cyclopentadienyl)ruthenium], after each inhibitor, on two surfaces. The first is bare Ru(0001), and the second is amorphous SiO₂ with 4.1 OH per nm²"], "method": "Plane-wave PAW DFT, on periodic slabs. Learned potentials quenched any glass and proposed the poses and paths, and r²SCAN+rVV10 refined the lowest, so it gives the structures, bond lengths and charges. The other functionals' energies are single points on those structures, with hybrids only where the slab has a gap. A lower pose or path may exist, and only a few sorts of first reaction were searched. On a layer those were up to three sorts at what is left of the surface, and one attack on the inhibitor.", "known_errors": "Such calculations failed our test of whether they predict a measured selectivity. A kinetic rule, which we fixed beforehand, turned their energies into a call of growth on one surface, on the other, or with no selectivity. It was right for 22 of 50 published cases (44%), where always saying “no selectivity” is right for 25. Of the 25 selective cases it got 6 and had 3 backwards, and it called 9 of the other 25 selective. Where all the functionals agreed it was right for 19 of 38. On 24 further cases it got 11, as does that same guess. This tests the slabs, the energies and that rule together, and says nothing of any one energy's accuracy. The simpler comparisons of rates that are given here weren't tested themselves, and neither they nor the methods' agreement should be read as a forecast of whether or where a film grows. Each surface is one small, ideal patch, which is taken to stay as it is. A rate is that of the most reactive site that was found, however scarce, so a face with few such sites can seem as reactive as one with many. Steps, grain boundaries, dirt, later reactions, the precursor's decomposition in the gas and the growth of nuclei are left out, so a ratio of first steps' rates isn't a film's selectivity. This method's transition states missed our check against measurements: r²SCAN+rVV10 put 18 of 19, mostly of small molecules on silicon and metals, lower against the gas than experiments do, and was off by 0.38 eV on average (76% of their mean size, or 3.7 decades in a rate at 250 °C), and rev-vdW-DF2 by 0.30 eV (59%). A second check judged r²SCAN+rVV10's mean errors by pass marks that we fixed beforehand. Its measurements are mostly of small molecules, and its desorptions mostly of weakly bound ones, near 200 K. The 55 free-energy barriers to desorption from metals were 22% off, mostly too high, which passes, but is no better than guessing one value for all (rev-vdW-DF2 was 30% off, mostly too low, and misses). Without Au and Ag r²SCAN+rVV10's error is 32%, which would miss. The 31 on bare oxides and graphite were 18% off, which passes (rev-vdW-DF2 was 29% off, and misses). The 20 prefactors of desorption were 1.5 decades off, mostly too high, which only just passes, but is no better than guessing one value for all. The 16 free-energy barriers to a first reaction on metals were 26% off, mostly too low, which misses (rev-vdW-DF2 was 26% off, mostly too low, and misses). The 14 free-energy barriers to a layer's decomposition on metals were 51% off, mostly too high, which misses, and is no better than guessing one value for all (rev-vdW-DF2 was 50% off, and misses). The worst was four times too high, in a perfect layer that left its fragments no free site, and 3 more layers gave no value. The 10 chances that a precursor reacts at a collision were 4.2 decades off, too high in 8, which misses, and is no better than guessing one value for all (rev-vdW-DF2 was 4.0 decades off, too high in 8, and misses). About half of those references are our estimates from the dose that saturates a face, whereas the calculation is for its best site. The 12 chances that H₂ or CH₄ reacts at a collision with a metal were 1.6 decades off, too high in 12, which passes (rev-vdW-DF2 was 1.0 decades off, too high in 10, and passes). The 43 full layers' densities were 27% off, which misses. On metals the outcome was right for 42 of 43 molecules that react on heating, and 18 of 27 that leave whole, which misses. Another 5 of its slowest cases hadn't ended. No rate was checked for a precursor of Mo, Ru or Hf, on a native oxide, or for any precursor on a layer. The SiO₂ slab isn't in its lowest form. The values here count from the slab as it was prepared, unless they say otherwise.", "definitions": "Energies are electronic ones, in eV, with no zero-point term. A binding energy, a top and a reaction energy count from the surface and the molecule apart, and are negative where they lie lower. A reaction's top is its highest saddle, or what stands in for one, and its products may lie higher still. Its barrier is that top above the whole molecule's bound state, as it's given. No barrier was searched between that state and the gas or a path's start, so the desorption barrier is taken as the binding's size. A reaction's values are those of the site where its path was followed, and its product may lie lower at another. A table of the fastest reaction's rates takes each method's own fastest at each temperature. But on a layer each reaction's way in from the gas was followed too, and gives the top where it's the harder step. A layer's loss counts from the intact layer, with any co-reactant apart. It's that of one of the better-held molecules, so a weaker one may go sooner, and the last ones later. A method that has no value for it is given r²SCAN+rVV10's in the fates. Those and the uptakes are a freshly dosed layer's, before any co-reactant. A star marks what is bound to the surface, and ·H a molecule or ligand that has taken up a hydrogen.", "rates": {"about": "Rates are by transition-state theory, from each named method's energies on r²SCAN+rVV10's structures, with a value for each temperature. The spread is the range of the methods' logarithms. rev-vdW-DF2 and optB88-vdW are close kin, so their agreement shows little. Gases are ideal, with their translation, rigid rotation, symmetry number and spin. Calculated vibrations are r²SCAN+rVV10's harmonic ones, of the whole molecule and of the surface's light atoms that it engages. A small imaginary one counts as real, and any under 50 cm⁻¹ is raised to that. Estimated vibrations come from a rule of ours, which turns a gas's rigid motions into soft vibrations and is fitted to calculated ones, so their prefactors are only typical ones. On 919 calculated states, most of them outside that fit, it misses the free energy's thermal part by 12% on average (about 13-fold in a rate at 280 °C), and by far more with bulky ligands, so it's shifted to match a like calculated state where there is one. For a bulky precursor that is bonded or reacting on an insulator's layer, that shift instead comes from fits of ours to how tightly its structure is held, made on about 4,000 calculated states. With each face left out in turn, they miss those states' thermal part by 5% on average (about threefold in a rate at 250 °C). They're less sure in the most crowded states, and at a top that is no saddle. On a conductor's layer the same fits are used, and are less sure, since they were made on insulators. They're corrected there by half of their mean miss on the clean face, for that precursor or else for others. Every site is taken to cover 0.2 nm², to match the calculated one, to ignore its neighbours and to trap each molecule that strikes it while it's empty. Desorption follows from that by detailed balance. “At once” marks a constant over kT/h, about 10¹³ s⁻¹, where this theory fails and no spread is given. A reaction's rate is how fast an unreacted site is converted for good, if that were its only reaction. A product can fall back until its by-product leaves, or until a further step uses it up, which is assumed to take a second. Only the time that a site spends unreacted is counted, so a rate can exceed that step's. A layer's group that leaves as a molecule counts as lost only once it's in the gas. An H atom that splits off an arriving molecule on a metal is assumed not to return. The rate includes the wait for a molecule, so it can't exceed the collisions, and methods that all reach that limit may still differ on the barrier. Tunnelling, other conformers and a weakly bound molecule's free gliding are left out, so the spread isn't the whole error. These are single steps on an ideal face, and not rates of growth.", "celsius": [150, 250, 350], "pressures_Pa": {"precursor": 10, "inhibitor": 100, "co-reactant": 100}}, "surfaces": {"Ru(0001)": {"is": "bare Ru(0001)", "work_function_eV": {"r²SCAN+rVV10": 5.15}}, "SiO₂": {"is": "amorphous SiO₂ with 4.1 OH per nm²", "note": "This is one patch of 1.5 nm² of one glass, whose sites differ from each other and from other patches'. It has strained small rings, and hollows about 5 Å deep.", "slab's_band_edges_from_the_vacuum_eV": {"r²SCAN+rVV10": {"highest_filled": -8.15, "lowest_empty": -1.93}, "HSE06-D3(BJ)": {"highest_filled": -9.09, "lowest_empty": -1.75}}}}, "precursor_on_the_clean_surfaces": {"Ru(0001)": {"cell": "1.01 nm², 64 atoms before the gas, 3×3 k-points and 510 eV", "doubts": ["Some of these results are doubtful; see the notes after them."], "whole_molecule": {"shortest_distances_Å": {"its Ru to the face's Ru": 2.47, "its C to the face's Ru": 2.13}, "its_most_stretched_bond": "Ru–C, by 111%", "bader_charge_of_the_bound_molecule_e": -0.47, "binding_energy_eV": {"r²SCAN+rVV10": -2.71, "rev-vdW-DF2": -2.33, "optB88-vdW": -2.21, "spread": "0.50 eV (18%)"}, "vibrations": "calculated"}, "fastest_reaction_by_r²SCAN+rVV10_at_250_C": {"equation": "RuCp₂ → C₁₀H₉Ru* + H*, by C–H scission", "doubts": ["Some of these results are doubtful; see the notes after them."], "sort": "scission of one of its C–H bonds", "lengths_at_its_top_Å": {"C–H, parting": 1.55}, "bader_charge_of_the_gas's_atoms_at_its_end_e": -0.76, "vibrations": "calculated", "log10_prefactor_per_second_at_250_C": 12.5, "notes_on_the_results": {"doubts": ["By r²SCAN+rVV10 at 250 °C its H could return within a second, so its rate holds only if that H is carried off."]}}, "notes_on_the_results": {"doubts": ["The bound molecule comes within 2.9 Å of its periodic image, so its energy includes that contact.", "The bound molecule has a bond far longer than in the gas (Ru–C, by 111%), so it's only loosely called whole. Its binding, and the barriers that count from it, are those of a molecule that has already opened or partly come apart."]}}}, "inhibitor_on_the_clean_surfaces": {"Ru(0001)": {"cell": "1.01 nm², 64 atoms before the gas, 3×3 k-points and 510 eV", "whole_molecule": {"shortest_distances_Å": {"its S to the face's Ru": 2.3}, "bader_charge_of_the_bound_molecule_e": -0.01, "binding_energy_eV": {"r²SCAN+rVV10": -2.08, "rev-vdW-DF2": -1.77, "optB88-vdW": -1.71, "spread": "0.37 eV (18%)"}, "vibrations": "calculated", "desorption": {"log10_prefactor_per_second_at_250_C": 18.3, "log10_rate_constant_per_second": {"r²SCAN+rVV10": [-5.8, -1.2, 1.9], "rev-vdW-DF2": [-2.1, 1.8, 4.5], "optB88-vdW": [-1.4, 2.4, 4.9], "spread": [4.4, 3.6, 3.0]}}}, "fastest_reaction_by_r²SCAN+rVV10_at_250_C": {"equation": "BuSH → SBu* + H*, by S–H scission", "sort": "scission of its S–H bond", "lengths_at_its_top_Å": {"S–H, parting": 1.4}, "bader_charge_of_the_gas's_atoms_at_its_end_e": -0.54, "vibrations": "calculated", "log10_prefactor_per_second_at_250_C": 12.3}, "other_reactions": [{"equation": "BuSH → C₄H₉S* + H*, by C–H scission", "doubts": ["Some of these results are doubtful; see the notes after them."], "notes_on_the_results": {"doubts": ["Its reaction energy is that of a lower form of the product, to which no way was calculated."]}}]}, "SiO₂": {"cell": "1.45 nm², 101 atoms before the gas, 1×1 k-points and 540 eV", "whole_molecule": {"shortest_distances_Å": {"its S to the face's H": 2.17}, "bader_charge_of_the_bound_molecule_e": 0.09, "binding_energy_eV": {"r²SCAN+rVV10": -0.94, "rev-vdW-DF2": -0.9, "optB88-vdW": -1.14, "HSE06-D3(BJ)": -1.03, "ωB97M-V": -0.94, "spread": "0.24 eV (26%)"}, "vibrations": "calculated", "desorption": {"log10_prefactor_per_second_at_250_C": 17.4, "log10_rate_constant_per_second": {"r²SCAN+rVV10": [7.6, 9.5, 10.8], "rev-vdW-DF2": [8.1, 9.9, 11.1], "optB88-vdW": [5.2, 7.5, 9.1], "HSE06-D3(BJ)": [6.5, 8.6, 10.0], "ωB97M-V": [7.6, 9.5, 10.8], "spread": [2.9, 2.4, 2.0]}}}, "fastest_reaction_by_r²SCAN+rVV10_at_250_C": {"equation": "OH* + BuSH → SBu* + H₂O", "sort": "condensation of its S–H with the face's O–H group", "lengths_at_its_top_Å": {"S–H, parting": 1.68, "Si–O, parting": 1.74, "H–O, forming": 1.16, "Si–S, forming": 2.47}, "desorption_barrier_of_the_by_product_eV": {"r²SCAN+rVV10": 0.2, "rev-vdW-DF2": 0.06, "optB88-vdW": 0.13, "HSE06-D3(BJ)": 0.06, "ωB97M-V": 0.17, "spread": "0.14 eV (70%)"}, "vibrations": "calculated", "log10_prefactor_per_second_at_250_C": 11.9}, "other_reactions": [{"equation": "BuSH → SBu* + H*, by S–H scission, opening one of the face's Si–O bonds", "notes_on_the_results": {"doubts": ["At 250 °C its product mostly falls back.", "A path with a saddle 0.12 eV lower was passed over, for its poorer product or its other stages."]}}]}}, "inhibitor_layers": {"Ru(0001)": {"form": "a layer of C₄H₉S from BuSH, held by S–Ru bonds (BuSH → C₄H₉S* + ½ H₂)", "molecules_in_the_cell": 9, "molecules_per_nm2": 5.7, "height_Å": 7.7, "bonds_to_the_face": {"S–Ru": {"for_each_molecule": 2.8, "mean_Å": 2.37}}, "share_of_the_face_hidden_from_above": 0.99, "widest_opening_from_above_Å": 0.2, "widest_opening_with_one_missing_Å": 2.3, "energy_of_adding_the_first_eV": {"r²SCAN+rVV10": -2.93, "rev-vdW-DF2": -2.64, "optB88-vdW": -2.6, "spread": "0.33 eV (11%)"}, "loss_by_heat": {"equation": "C₄H₉S* → C₄H₉* + S*", "doubts": ["Some of these results are doubtful; see the notes after them."], "reaction_energy_eV": {"r²SCAN+rVV10": 0.16, "rev-vdW-DF2": 0.11, "optB88-vdW": 0.09, "spread": "0.07 eV (44%)"}, "vibrations": "calculated and estimated", "log10_rate_of_crossing_its_top_per_molecule_per_second": {"r²SCAN+rVV10": [4.7, 6.3, 7.4], "rev-vdW-DF2": [5.4, 6.8, 7.8], "optB88-vdW": [5.0, 6.5, 7.6], "spread": [0.7, 0.5, 0.4]}, "notes_on_the_results": {"doubts": ["By r²SCAN+rVV10 at 250 °C its product mostly falls back, so its rate of crossing is an upper limit on its decomposing by this path.", "In C₄H₉S* → C₄H₉* + S* nothing was followed to the gas. Its products were reached by no joined path, and may still lie far above their lowest places. So the molecule may decompose nearly as fast as it crosses that top.", "Its reaction energy is that of a lower form of the product, to which no way was calculated.", "The layer is crowded, in that its weakest molecule gains 1.0 eV less than a lone one in r²SCAN+rVV10. Any one molecule's loss can relieve that, so a fast loss may only thin the layer.", "Some states of C₄H₉S* → C₄H₈ + SH* were found at another of the layer's molecules than its first path, so the atoms that are listed for those may be a bystander's."]}}, "loss_by_H₂": {"equation": "C₄H₉S* + H₂ → BuSH + H*", "doubts": ["Some of these results are doubtful; see the notes after them."], "note": "In r²SCAN+rVV10 its top is crossed far faster than this, and the rate is set by the escape of what leaves.", "reaction_energy_with_the_by_product_adsorbed_eV": {"r²SCAN+rVV10": 0.46, "rev-vdW-DF2": 0.58, "optB88-vdW": 0.65, "spread": "0.19 eV (41%)"}, "reaction_energy_with_the_by_product_in_the_gas_eV": {"r²SCAN+rVV10": 1.57, "rev-vdW-DF2": 1.49, "optB88-vdW": 1.74, "spread": "0.25 eV (16%)"}, "vibrations": "calculated", "log10_rate_per_molecule_per_second": {"r²SCAN+rVV10": [-9.5, -5.2, -2.9], "rev-vdW-DF2": [-7.8, -4.5, -2.4], "optB88-vdW": [-10.8, -6.9, -4.3], "spread": [3.0, 2.4, 1.9]}, "notes_on_the_results": {"doubts": ["Another proposed path, which might be lower, came to nothing in DFT.", "A stretch of its way has no located saddle, and a higher one may lie there.", "Its saddle is very loose, or another motion's.", "This is of H₂'s binding. No bound state of the whole molecule was found.", "The layer is crowded, in that its weakest molecule gains 1.0 eV less than a lone one in r²SCAN+rVV10. Any one molecule's loss can relieve that, so a fast loss may only thin the layer."]}}}, "SiO₂": {"form": "a layer of C₄H₉S from BuSH, held by S–Si bonds, in place of some of the face's OH (BuSH + OH* → C₄H₉S* + H₂O)", "molecules_in_the_cell": 5, "molecules_per_nm2": 3.4, "height_Å": 3.5, "bonds_to_the_face": {"S–Si": {"for_each_molecule": 1.0, "mean_Å": 2.11}}, "share_of_the_face_hidden_from_above": 0.94, "widest_opening_from_above_Å": 1.6, "widest_opening_with_one_missing_Å": 2.4, "face's_protons_left_in_the_cell": {"O–H": 1}, "energy_of_adding_the_first_eV": {"r²SCAN+rVV10": 0.24, "rev-vdW-DF2": 0.19, "optB88-vdW": 0.06, "HSE06-D3(BJ)": 0.06, "ωB97M-V": 0.2, "spread": "0.18 eV (75%)"}, "notes_on_the_results": {"doubts": ["By r²SCAN+rVV10 this form wouldn't be taken up in 100 s at 100 Pa and then stay for a second, between 100 and 300 °C, so the layer may not form.", "At 200 °C, with the inhibitor at 100 Pa and what it gives off at 0.1 Pa, this layer's free energy is about 1.7 eV a cell above that of the clean face, by r²SCAN+rVV10 and a lone molecule's thermal terms. So it would fill only with more of the inhibitor, or less of that gas."]}}}, "precursor_on_a_full_layer": {"Ru(0001)": {"note": "These take the layer as given, though r²SCAN+rVV10 doesn't show it to stay at 150 or 250 or 350 °C.", "whole_molecule": {"shortest_distances_Å": {"its Ru to an inhibitor's H": 3.05}, "height_of_its_Ru_above_the_undisturbed_layer's_highest_heavy_atom_Å": 3.0, "bader_charge_of_the_bound_molecule_e": 0.02, "binding_energy_eV": {"r²SCAN+rVV10": -0.52, "rev-vdW-DF2": -0.52, "optB88-vdW": -0.76, "spread": "0.24 eV (46%)"}, "vibrations": "estimated", "desorption": {"log10_prefactor_per_second_at_250_C": 16.3, "log10_rate_constant_per_second": {"r²SCAN+rVV10": [11.5, 12.4, 13.0], "rev-vdW-DF2": [11.4, 12.4, 13.0], "optB88-vdW": [8.6, 10.1, 11.1], "spread": [2.9, 2.3, 1.9]}}}}, "SiO₂": "It wasn't calculated, since this layer isn't shown to stay at any of these temperatures, by any of the methods."}, "precursor_on_a_layer_with_one_molecule_missing": {"Ru(0001)": {"note": "These take the layer as given, though r²SCAN+rVV10 doesn't show it to stay at 150 or 250 or 350 °C.", "whole_molecule": {"shortest_distances_Å": {"its H to an inhibitor's H": 2.22}, "height_of_its_Ru_above_the_undisturbed_layer's_highest_heavy_atom_Å": 1.7, "bader_charge_of_the_bound_molecule_e": 0.01, "binding_energy_eV": {"r²SCAN+rVV10": -0.58, "rev-vdW-DF2": -0.43, "optB88-vdW": -0.67, "spread": "0.24 eV (41%)"}, "vibrations": "estimated", "desorption": {"log10_prefactor_per_second_at_250_C": 16.3, "log10_rate_constant_per_second": {"r²SCAN+rVV10": [10.8, 11.8, 12.5], "rev-vdW-DF2": [12.5, "at once", "at once"], "optB88-vdW": [9.6, 10.9, 11.8], "spread": [2.9, null, null]}}}, "fastest_reaction_by_r²SCAN+rVV10_at_250_C": {"equation": "RuCp₂ → C₁₀H₉Ru* + H*, by C–H scission", "doubts": ["Some of these results are doubtful; see the notes after them."], "sort": "scission of one of its C–H bonds", "lengths_at_its_top_Å": {"C–H, parting": 1.62}, "reaction_energy_eV": {"r²SCAN+rVV10": 0.13, "rev-vdW-DF2": 0.55, "optB88-vdW": 0.37, "spread": "0.42 eV (323%)"}, "vibrations": "estimated", "log10_prefactor_per_second_at_250_C": 10.9, "notes_on_the_results": {"doubts": ["By r²SCAN+rVV10 at 250 °C its H could return within a second, so its rate holds only if that H is carried off.", "Its saddle wasn't followed down to the reactants and the products."]}}}, "SiO₂": "It wasn't calculated, since this layer isn't shown to stay at any of these temperatures, by any of the methods."}, "comparison": {"about": "These are calculated steps on ideal slabs, and no forecast of whether or where a film grows, even where the methods agree. A rule that we built on such steps called 22 of 50 published cases of selective deposition rightly (44%), where always saying “no selectivity” gets 25. What follows comes from the same states as the rates above. The precursor's uptake is how often an empty site gains it for at least a second. Where the bound molecule stays that long, every collision is assumed to count, less any that a calculated saddle before that state turns back. Otherwise it's the collisions times the chance of its likeliest reaction that leaves its central atom there. It has a range where a product can fall back or carry that atom off, or where the whole molecule, if it ignored its neighbours, would fill most sites but leaves within a second, as the further step that uses that state up takes a second or no time. Where r²SCAN+rVV10 has a by-product leave within that second, its calculated exit is the further step, and gives no range. By our own criterion the inhibitor stays where a lone molecule takes the layer's form within 100 s at 100 Pa, and then can't return to the gas within a second. A form that loses an H to a metal, or an acidic one to a bare metallic nitride's N or a metal's adsorbed O (whose hop to the metal is assumed), stays instead unless it's over 0.2 eV uphill in free energy, with that H adsorbed or gone as H₂ at 0.1 Pa, and always where we lack the H's energy. The layer is then taken to be complete, unless heat removes one of its molecules, or takes one over the top of a scission on a metal (other than a β hydrogen's), within a second, which may only thin it, and the precursor then has no rate. Nor has it where a form that wouldn't last crosses such a top, or loses one of two fragments other than H, sooner than it returns to the gas. Otherwise, where no form stays the surface is taken to be clean, though a few molecules may still break there, and where only another form does, whose layer wasn't calculated, the precursor has no rate. A layer is full by our own cut-off on what a further molecule gains, and a missing molecule's site is as it was before the inhibitor came. Further bonds, cross-links and reactions of a molecule's leftover ligands are left out, and only a few sorts of loss were searched. A form that has given off a by-product is assumed not to return, though on a hydroxylated oxide it might, by taking a neighbouring OH's proton.", "the_inhibitor's_fate": {"Ru(0001)": {"r²SCAN+rVV10": ["thins or decomposes", "thins or decomposes", "thins or decomposes"], "rev-vdW-DF2": ["thins or decomposes", "thins or decomposes", "thins or decomposes"], "optB88-vdW": ["thins or decomposes", "thins or decomposes", "thins or decomposes"]}, "SiO₂": {"r²SCAN+rVV10": ["reacts too slowly to stay", "reacts too slowly to stay", "reacts too slowly to stay"], "rev-vdW-DF2": ["reacts too slowly to stay", "reacts too slowly to stay", "reacts too slowly to stay"], "optB88-vdW": ["reacts too slowly to stay", "reacts too slowly to stay", "reacts too slowly to stay"], "HSE06-D3(BJ)": ["reacts too slowly to stay", "reacts too slowly to stay", "reacts too slowly to stay"], "ωB97M-V": ["reacts too slowly to stay", "reacts too slowly to stay", "reacts too slowly to stay"]}}, "log10_of_the_precursor's_uptake_on_Ru(0001)_over_that_on_SiO₂": {"without the inhibitor": {"r²SCAN+rVV10": ["12.3 to 17.2", 14.6, 12.2], "rev-vdW-DF2": ["13.1 to 17.4", 14.6, 12.2], "optB88-vdW": ["8.4 to 13.1", 11.6, 9.7], "spread": [4.7, 3.0, 2.5]}}, "at_250_C": {"the inhibitor": "By r²SCAN+rVV10, on Ru(0001) the inhibitor thins or decomposes, and on SiO₂ it reacts too slowly to stay. On Ru(0001) heat breaks up a better-held molecule of the layer in very roughly 10^-6 s (C₄H₉S* → C₄H₉* + S*, +0.2 eV), though its fragments may rejoin. What that leaves can differ from the calculated gap.", "without the inhibitor": "By r²SCAN+rVV10, on Ru(0001) the precursor binds by 2.7 eV and stays, and is assumed to be taken up at every collision, which is an upper limit, as any barrier on its way in is left out. On Ru(0001) its bound state already has a bond far longer than in the gas, and so is partly reacted. On SiO₂ the precursor is taken up by reacting (O–H* + RuCp₂ → O–Ru(C₅H₅)* + CpH), at under 10^-10 s⁻¹. Its calculated uptake is at least tenfold faster on Ru(0001) by all 3 methods."}}}